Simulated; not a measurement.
{"material": "amorphous SiO₂/largely crystalline HfO₂ with an oxide layer of 50% Be and 50% Ce", "family": "dipole layers between amorphous silica and largely crystalline hafnia", "design": {"dopant": "Be", "codopant": "Ce", "share": 50}, "added_cations_1e14_per_cm2": {"Be": 3.63, "Ce": 3.63}, "method": "Learned potentials made this structure. NEP89 quenched the two films, and PET-MAD relaxed them, and then, with every mass set to 25 u, melted the middle of the stack at 5000 K, held it at 3200 K for 4.5 ps, cooled it to 1400 K in 9 ps and then to 100 K, and relaxed it. r²SCAN at 500 eV (PAW, Γ point, dipole correction) then relaxed it for up to 12 steps, towards 0.12 eV/Å. Atoms tagged 0 stayed where the potentials put them, and those tagged 2 moved as one body. The undoped stacks' and crystalline oxides' values were calculated beforehand in the DFT code, with the same PAW files. A threshold shift is the vacuum step of a blank, which is the same stack with a layer of HfO₂, less this stack's.", "check_against_measurements": "This method missed its check: for six elements, differences between mean shifts were 0.32 V off, where 0.25 was allowed and predicting no change gives 0.44. That supports a large change's direction, and not its size. The other quantities are unchecked. No measured shift was compared for Be. No measured shift was compared for Ce.", "limits": "There is no silicon channel, gate metal or fixed charge, and the layer was put at the interface by hand. The potentials have no explicit long-range electrostatics. PET-MAD's energies favour large dipoles more than r²SCAN's do, so it probably exaggerates differences between layers. The slab's free faces can set its gap. The melt's height is fixed by an assumed volume for each oxide, which the added thickness mostly repeats.", "note": "This is one small glass. Its step scatters from glass to glass by 0.6 to 1.2 V, depending on the layer, so only the mean of many is a prediction. A state's shares are as the DFT code divides it among the atoms, and another division would give other shares.", "zero_of_the_shifts": "The blank only adds HfO₂ to HfO₂, which should shift nothing, yet its vacuum step lies 0.26 ± 0.05 V from that of the stack with no layer, for an unknown cause. So the zero of these shifts is unsure by about that much, and those from the blank were mostly more negative than the measured ones.", "threshold_shift_of_all_cells_V": {"mean": -0.338, "standard_error": 0.061, "cells": 125, "mean_from_the_stack_with_no_layer": -0.088}, "r2SCAN": {"vacuum_step_hafnia_less_silica_eV": -1.423, "slab_gap_eV": 1.098, "highest_filled_state_shares": {"O": 0.95, "Si": 0.0, "Hf": 0.05, "Be": 0.0, "Ce": 0.0}, "lowest_empty_state_shares": {"O": 0.04, "Si": 0.0, "Hf": 0.0, "Be": 0.0, "Ce": 0.95}, "threshold_shift_V": 0.473, "largest_force_left_eV_per_angstrom": 0.057, "dopants": {"Be": {"effective_coordination_number": 3.42, "oxygen_bond_angstrom": 1.567, "share_of_its_oxygens_on_Si": 0.67, "share_of_its_oxygens_on_Hf": 0.5}, "Ce": {"effective_coordination_number": 5.37, "oxygen_bond_angstrom": 2.271, "share_of_its_oxygens_on_Si": 0.2, "share_of_its_oxygens_on_Hf": 0.85}}, "Si_O_Si_bridges": 40, "oxygens_on_one_Si": 16, "O_O_bonds": 0}, "structure_from_the_learned_potentials": {"cell_angstrom": [10.5, 10.5, 28.0], "elements": "O O O O Si O O Si O O O Si O O Si O O Si O O O O O O O O O O Si O Si O Si O O Si O Si O O O O Si O Si O O Si O O Si Si Si O O Si O O O O O Si Si O Si Si O Si Si Si O O O O O O O O O O Hf Hf Hf Hf Hf O Hf O O Hf Hf O O O O O O O O Hf O O O Hf Hf O Hf O O Hf Hf O Hf O O Hf O O O O O O Hf O O Hf Hf Hf O O Hf Hf Hf O Hf O O O O O O O O O O O O Be O Be O Be Be O Ce Ce Ce O O O Ce O O O", "tags": "01000010101100001000110010110110011101110110101010101000111111100011011021212121222121112212122222112212122111122221211112211211211122221111122111111111111111111111", "positions_angstrom": [[1.927, 1.31, 7.403], [7.875, 9.762, 12.377], [3.949, 4.829, 5.632], [0.362, 1.265, 5.282], [1.901, 1.433, 5.77], [4.692, 8.739, 5.148], [6.528, 4.894, 9.987], [2.369, 4.428, 5.762], [2.787, 1.19, 16.662], [0.579, 6.617, 7.206], [7.101, 5.875, 12.041], [4.084, 0.937, 13.188], [9.398, 4.539, 6.983], [5.057, 4.369, 7.833], [8.849, 8.543, 5.828], [2.846, 0.21, 5.256], [0.678, 4.145, 11.736], [0.757, 1.27, 8.52], [10.086, 7.746, 5.106], [2.122, 8.178, 5.627], [9.36, 0.373, 10.608], [8.827, 3.973, 10.589], [7.41, 8.107, 5.195], [7.438, 3.297, 8.208], [5.027, 4.383, 13.064], [5.612, 6.641, 6.441], [8.345, 0.916, 14.629], [4.587, 6.589, 11.635], [5.364, 5.053, 6.402], [0.434, 2.027, 14.104], [5.915, 3.468, 17.197], [6.166, 9.104, 7.266], [8.04, 3.655, 6.731], [6.755, 9.162, 14.612], [0.244, 5.111, 9.312], [8.745, 8.076, 9.032], [9.86, 1.13, 7.715], [0.381, 5.573, 12.549], [4.208, 1.108, 11.565], [0.511, 2.562, 9.519], [2.357, 2.89, 5.208], [7.665, 9.141, 9.68], [7.963, 5.416, 10.616], [6.804, 4.389, 5.921], [10.448, 3.858, 10.3], [1.598, 4.3, 7.217], [4.93, 8.056, 9.453], [5.981, 8.136, 5.958], [6.804, 0.987, 10.798], [1.528, 5.65, 5.007], [5.256, 1.188, 10.335], [9.491, 1.085, 6.128], [6.064, 3.778, 8.952], [8.904, 10.156, 5.676], [3.611, 9.394, 7.454], [0.962, 7.053, 5.688], [4.801, 2.762, 18.163], [10.158, 8.478, 9.721], [8.336, 6.589, 9.537], [1.167, 0.077, 9.541], [5.193, 2.657, 9.696], [7.864, 10.286, 10.832], [4.574, 8.13, 11.057], [8.875, 8.168, 7.402], [4.966, 9.235, 8.345], [0.256, 5.11, 7.721], [3.086, 8.702, 11.243], [5.555, 5.805, 12.635], [3.306, 9.262, 5.854], [0.118, 9.82, 10.512], [4.997, 0.125, 9.167], [8.444, 2.309, 5.908], [2.582, 6.57, 22.931], [7.401, 3.175, 17.966], [2.578, 1.321, 22.934], [3.169, 4.53, 15.007], [6.08, 9.01, 22.99], [8.159, 4.857, 14.224], [4.327, 1.36, 20.98], [0.184, 5.239, 14.134], [9.581, 5.199, 21.459], [4.33, 2.614, 22.564], [0.832, 7.862, 22.561], [9.367, 6.098, 15.539], [7.829, 7.863, 22.561], [0.394, 0.392, 17.072], [4.332, 0.905, 18.467], [9.631, 5.37, 19.382], [7.83, 1.363, 20.979], [0.831, 2.612, 22.562], [9.533, 4.033, 17.85], [2.581, 9.011, 22.993], [9.301, 8.139, 16.049], [0.832, 4.084, 21.173], [0.826, 1.362, 20.977], [2.581, 3.762, 22.991], [9.579, 6.567, 22.932], [7.828, 6.613, 20.977], [6.127, 2.516, 15.88], [2.109, 8.537, 12.936], [6.079, 6.57, 22.931], [9.581, 3.758, 22.985], [5.283, 5.0, 16.944], [2.583, 10.449, 21.464], [0.782, 6.698, 18.75], [6.08, 1.321, 22.934], [6.08, 5.199, 21.46], [9.535, 2.501, 19.121], [9.569, 0.068, 19.331], [9.694, 9.348, 17.586], [7.861, 1.318, 18.869], [7.83, 9.336, 21.174], [6.08, 10.45, 21.464], [9.581, 9.007, 22.985], [6.081, 3.761, 22.988], [0.788, 1.39, 18.778], [4.328, 6.611, 20.974], [3.761, 7.222, 17.087], [7.926, 0.116, 17.218], [2.58, 5.812, 19.245], [6.059, 7.678, 18.602], [4.33, 4.084, 21.174], [4.33, 7.861, 22.561], [1.459, 6.719, 12.419], [6.178, 5.257, 19.401], [7.831, 2.614, 22.562], [6.491, 0.499, 15.631], [7.691, 6.647, 18.868], [4.33, 9.334, 21.175], [4.941, 10.373, 16.828], [4.13, 6.199, 15.445], [4.575, 6.319, 18.73], [9.582, 10.449, 21.462], [0.834, 9.335, 21.175], [2.581, 5.199, 21.461], [7.83, 4.086, 21.172], [6.094, 0.392, 19.341], [8.175, 5.64, 17.129], [9.705, 3.491, 15.933], [1.061, 3.129, 17.818], [5.577, 8.968, 11.977], [9.581, 1.317, 22.934], [0.829, 6.61, 20.977], [0.892, 9.169, 14.673], [3.1, 7.706, 14.612], [0.461, 9.481, 12.062], [3.486, 2.282, 13.87], [6.334, 9.742, 13.071], [3.138, 10.231, 13.714], [6.882, 7.689, 14.329], [0.284, 5.727, 17.063], [3.963, 3.72, 13.893], [8.293, 6.009, 13.077], [2.546, 0.356, 19.276], [1.68, 2.722, 15.661], [9.345, 9.505, 14.052], [9.07, 2.939, 14.003], [8.35, 7.279, 13.995], [5.723, 6.639, 14.112], [1.157, 8.426, 17.758], [2.549, 9.432, 16.147], [9.404, 6.008, 11.947], [9.361, 7.841, 18.877], [5.623, 0.627, 13.693]]}, "structure_after_r2SCAN": {"cell_angstrom": [10.5, 10.5, 28.0], "elements": "O O O O Si O O Si O O O Si O O Si O O Si O O O O O O O O O O Si O Si O Si O O Si O Si O O O O Si O Si O O Si O O Si Si Si O O Si O O O O O Si Si O Si Si O Si Si Si O O O O O O O O O O Hf Hf Hf Hf Hf O Hf O O Hf Hf O O O O O O O O Hf O O O Hf Hf O Hf O O Hf Hf O Hf O O Hf O O O O O O Hf O O Hf Hf Hf O O Hf Hf Hf O Hf O O O O O O O O O O O O Be O Be O Be Be O Ce Ce Ce O O O Ce O O O", "tags": "01000010101100001000110010110110011101110110101010101000111111100011011021212121222121112212122222112212122111122221211112211211211122221111122111111111111111111111", "positions_angstrom": [[1.927, 1.31, 7.403], [7.98, 9.684, 12.318], [3.949, 4.829, 5.632], [0.362, 1.265, 5.282], [1.901, 1.433, 5.77], [4.692, 8.739, 5.148], [6.554, 4.893, 9.974], [2.369, 4.428, 5.762], [3.006, 1.029, 16.606], [0.579, 6.617, 7.206], [7.191, 5.804, 12.023], [4.234, 0.834, 13.177], [9.398, 4.539, 6.983], [5.057, 4.369, 7.833], [8.849, 8.543, 5.828], [2.846, 0.21, 5.256], [0.724, 4.086, 11.696], [0.757, 1.27, 8.52], [10.086, 7.746, 5.106], [2.122, 8.178, 5.627], [9.427, 0.362, 10.605], [8.855, 3.929, 10.565], [7.41, 8.107, 5.195], [7.438, 3.297, 8.208], [5.08, 4.358, 13.034], [5.612, 6.641, 6.441], [8.54, 0.819, 14.489], [4.667, 6.533, 11.579], [5.364, 5.053, 6.402], [0.652, 1.91, 13.962], [6.112, 3.352, 17.082], [6.166, 9.104, 7.266], [8.04, 3.655, 6.731], [6.922, 9.069, 14.56], [0.257, 5.112, 9.312], [8.775, 8.059, 9.018], [9.86, 1.13, 7.715], [0.481, 5.557, 12.438], [4.288, 1.04, 11.565], [0.536, 2.551, 9.507], [2.357, 2.89, 5.208], [7.707, 9.137, 9.648], [8.012, 5.385, 10.572], [6.804, 4.389, 5.921], [10.47, 3.839, 10.265], [1.598, 4.3, 7.217], [4.988, 8.025, 9.417], [5.981, 8.136, 5.958], [6.865, 0.96, 10.789], [1.528, 5.65, 5.007], [5.318, 1.172, 10.326], [9.491, 1.085, 6.128], [6.068, 3.779, 8.946], [8.904, 10.156, 5.676], [3.611, 9.394, 7.454], [0.962, 7.053, 5.688], [5.004, 2.661, 18.067], [10.189, 8.455, 9.714], [8.368, 6.568, 9.503], [1.206, 0.066, 9.518], [5.232, 2.65, 9.718], [7.931, 10.264, 10.797], [4.678, 8.08, 11.019], [8.875, 8.168, 7.402], [4.966, 9.235, 8.345], [0.256, 5.11, 7.721], [3.215, 8.711, 11.214], [5.64, 5.76, 12.581], [3.306, 9.262, 5.854], [0.174, 9.795, 10.484], [5.032, 0.118, 9.164], [8.444, 2.309, 5.908], [2.82, 6.432, 22.79], [7.61, 3.039, 17.82], [2.816, 1.183, 22.793], [3.26, 4.41, 14.981], [6.318, 8.873, 22.849], [8.35, 4.737, 14.142], [4.565, 1.223, 20.839], [0.359, 5.259, 14.031], [9.819, 5.061, 21.319], [4.568, 2.476, 22.423], [1.069, 7.725, 22.421], [9.553, 6.026, 15.445], [8.067, 7.726, 22.421], [0.628, 0.27, 16.941], [4.555, 0.8, 18.387], [9.871, 5.229, 19.236], [8.067, 1.225, 20.838], [1.068, 2.475, 22.422], [9.749, 3.899, 17.7], [2.819, 8.873, 22.853], [9.488, 8.057, 15.926], [1.07, 3.947, 21.033], [1.064, 1.224, 20.837], [2.819, 3.624, 22.851], [9.817, 6.43, 22.791], [8.066, 6.475, 20.836], [6.279, 2.394, 15.77], [2.221, 8.466, 12.869], [6.316, 6.432, 22.791], [9.818, 3.621, 22.844], [5.473, 4.879, 16.808], [2.821, 10.311, 21.324], [1.003, 6.554, 18.623], [6.318, 1.183, 22.793], [6.318, 5.062, 21.32], [9.762, 2.372, 18.974], [9.804, -0.058, 19.195], [9.924, 9.227, 17.479], [8.093, 1.198, 18.741], [8.068, 9.198, 21.033], [6.318, 10.312, 21.323], [9.819, 8.87, 22.844], [6.319, 3.623, 22.848], [1.017, 1.258, 18.663], [4.566, 6.473, 20.834], [3.967, 7.138, 16.966], [8.166, 0.009, 17.075], [2.808, 5.679, 19.095], [6.297, 7.546, 18.45], [4.568, 3.946, 21.034], [4.568, 7.724, 22.421], [1.559, 6.694, 12.234], [6.408, 5.127, 19.251], [8.069, 2.476, 22.422], [6.681, 0.392, 15.565], [7.918, 6.518, 18.743], [4.568, 9.196, 21.034], [5.159, 10.254, 16.744], [4.262, 6.08, 15.347], [4.806, 6.193, 18.597], [9.82, 10.311, 21.321], [1.072, 9.198, 21.034], [2.819, 5.061, 21.321], [8.068, 3.948, 21.032], [6.332, 0.278, 19.199], [8.385, 5.496, 17.011], [9.969, 3.359, 15.782], [1.295, 2.996, 17.707], [5.7, 8.865, 11.956], [9.819, 1.179, 22.794], [1.067, 6.472, 20.836], [1.05, 9.085, 14.604], [3.195, 7.557, 14.508], [0.562, 9.444, 12.027], [3.656, 2.181, 13.87], [6.473, 9.649, 13.023], [3.3, 10.126, 13.73], [7.032, 7.602, 14.263], [0.496, 5.604, 16.93], [4.064, 3.635, 13.863], [8.41, 5.904, 13.025], [2.768, 0.195, 19.147], [1.894, 2.568, 15.58], [9.485, 9.43, 13.968], [9.319, 2.86, 13.843], [8.478, 7.178, 13.927], [5.844, 6.591, 14.051], [1.371, 8.296, 17.622], [2.743, 9.3, 16.069], [9.491, 5.97, 11.869], [9.591, 7.713, 18.747], [5.78, 0.528, 13.639]]}, "run_times": ["melt and quench of 2 cells with the learned potential PET-MAD, 64 runs (164 atoms): 2,115 to 5,025 s each on 4 vCPUs (AMD EPYC, Intel Xeon).", "r²SCAN relaxation, 128 runs (164 atoms): 393 to 2,494 s each on 16 vCPUs (AMD EPYC, Intel Xeon).", "HSE06 single point, 4 runs (164 atoms): 397 to 763 s each on 16 vCPUs (AMD EPYC)."]}